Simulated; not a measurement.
{"formula": "Sr3Pd4Sn7", "space_group": "C2/m", "property": "Bader charges", "method": {"name": "r²SCAN, with Bader's analysis of the density", "program": "our DFT code", "known_error": "In our tests on over 100 crystals, our DFT code's and VASP's mean charges of an element differed by 0.01 e in the median, and by about 0.3 e at most, in perchlorates, where our DFT code's match a calculation with all the electrons."}, "notes": ["Sites are numbered by element in the order of the structure's list, and are given only where an element's atoms differ by 0.05 e or more.", "A Bader charge is not an oxidation state: in a salt it's usually smaller, and in an alloy it also counts how the atoms share the space.", "Our own script averages the atoms' charges, and gives any maximum of the density on a bond between two like atoms of a non-metal or metalloid to those atoms.", "Electrons between the atoms, as in an electride, count as an atom's unless the density has a maximum there.", "The values leave out spin–orbit coupling."], "structure": {"cell": {"a": 17.261, "b": 4.629, "c": 10.331, "beta": 125.33}, "sites": [["Sr", "2a", 0, 0, 0], ["Sr", "4i", 0.3158, 0, 0.3119], ["Pd", "4i", 0.128, 0, 0.8562], ["Pd", "4i", 0.342, 0, 0.715], ["Sn", "2c", 0, 0, 0.5], ["Sn", "4i", 0.1642, 0, 0.4258], ["Sn", "4i", 0.3189, 0, 0.9574], ["Sn", "4i", 0.4978, 0, 0.2734]], "relaxed_in": "r²SCAN", "starting_structure": "a calculated one from the Alexandria database"}, "values": {"mean_charges_e": {"Sr": 1.37, "Pd": -0.91, "Sn": -0.07}, "charges_of_unlike_sites_e": {"Sr1": 1.42, "Sr2": 1.35, "Pd1": -0.85, "Pd2": -0.98, "Sn1": -0.22, "Sn2": -0.01, "Sn3": -0.02, "Sn4": -0.09}, "mean_basin_volumes_Å3": {"Sr": 19.0, "Pd": 24.2, "Sn": 26.1}}, "ground_state": {"method": "r²SCAN", "program": "our DFT code", "energy_above_hull_meV_per_atom": 48, "magnetic_order": "none"}, "run_times": {"this_property": ["Our DFT code, r²SCAN single point with Bader charges (14 atoms, 288 k-points): 33 s on 16 vCPUs (Intel Xeon)."]}}